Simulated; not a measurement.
{"formula": "CoAlTeO6", "space_group": "C2/c", "property": "magnetic ordering temperature, exchange couplings and magnons", "method": {"name": "r²SCAN+U (U = 2.3 eV on Co) fit to collinear orders' energies, with a classical Monte Carlo", "program": "The DFT code and UppASD 6.0.2", "known_error": "On oxides and fluorides with a U it was mostly too low, and came within a quarter of the measured ordering temperature for 7 of 9 in our first test but only 1 of 11 in a second, where it gave 0.1 to 2 times the measured one, and it was far too high for a ferromagnetic iodide."}, "notes": ["These values belong to the calculated collinear order, which may well not be the real one, and another order would have others.", "The couplings are from the energies of collinear orders, with the relaxed crystal held. 16 runs were made, in cells of up to 36 atoms. The k-meshes have 24 to 48 points.", "The magnons are from linear spin-wave theory without anisotropy.", "The Curie–Weiss temperature is much rougher than an ordering temperature, and can have the wrong sign where couplings compete.", "A coupling's neighbours are the number of such pairs that an atom of its first site has, on average.", "With the same couplings, quantum spins S would have mean-field and Curie–Weiss temperatures (S + 1)/S times as large as these classical ones.", "With a U the couplings and magnons may still be too strong. Classical spins order too low, which can hide that in the temperature.", "The values leave out spin–orbit coupling.", "The remaining notes are on the crystal's structure and ground state.", "The crystal's structure is within 0.1 Å of space group P-31c.", "In our tests on oxides, the gap in r²SCAN with a U missed measured ones by 0.5 eV on average, and was about as often too wide as too narrow.", "r²SCAN+U can choose the wrong magnetic order, or give one to a crystal that really has none.", "With a U, an order of the d orbitals can distort a crystal far more than it really does."], "structure": {"cell": {"a": 4.897, "b": 8.546, "c": 8.689, "beta": 90.13}, "sites": [["Co", "4a", 0, 0, 0], ["Al", "4e", 0, 0.334, 0.25], ["Te", "4e", 0, 0.667, 0.25], ["O", "8f", 0.1562, 0.4986, 0.3682], ["O", "8f", 0.169, 0.1739, 0.3688], ["O", "8f", 0.1768, 0.1721, 0.868]], "relaxed_in": "r²SCAN+U (U = 2.3 eV on Co)", "starting_structure": "a calculated one from the Alexandria database"}, "values": {"neel_temperature_K": 80, "mean_field_temperature_K": 104, "curie_weiss_temperature_K": -77, "model_keeps_the_order": true, "magnon_bandwidth_meV": 15, "fastest_magnon_speed_km_per_s": 9.8, "slowest_magnon_speed_km_per_s": 2.5, "mean_spins_with_what_they_induce_μB": {"Co": 4.0}, "chief_couplings": [{"pair": "Co–Co", "distance_Å": 4.34, "neighbours": 2, "spins": "opposed", "J_meV": -0.15}, {"pair": "Co–Co", "distance_Å": 4.9, "neighbours": 2, "spins": "parallel", "J_meV": 0.44}, {"pair": "Co–Co", "distance_Å": 4.92, "neighbours": 2, "spins": "parallel", "J_meV": 0.97}, {"pair": "Co–Co", "distance_Å": 4.92, "neighbours": 2, "spins": "parallel", "J_meV": 0.35}, {"pair": "Co–Co", "distance_Å": 6.54, "neighbours": 2, "spins": "opposed", "J_meV": -4.04}, {"pair": "Co–Co", "distance_Å": 6.56, "neighbours": 4, "spins": "opposed", "J_meV": -3.77}]}, "ground_state": {"method": "r²SCAN+U", "program": "dft", "energy_above_hull_meV_per_atom": 108, "magnetic_order": "antiferromagnetic", "kind_of_order_is_decided_in_this_method": false}, "notes_on_the_results": {"notes": ["They are fitted to E = −Σ J e·e over pairs of unit vectors, so a positive J favours parallel spins. There are 7 couplings, out to 8.7 Å, which take in those of longer bonds. Of the couplings, 1 is too small to tell from none, and taken as none. The fit has no separate term for 5 bonds within that reach, the shortest at 6.55 Å, so their couplings are either missing or taken in by others. The fit misses the energies by 0.09 meV per spin, where those energies span 24 meV per spin.", "All of one atom's couplings add up to: Co +27.0 meV. In such a sum each counts as positive where it favours this order. In the model, parallel spins lie 23 meV per spin above this order, with the structure held.", "In the model this order is stable against every small turn, so no spiral, canting or other order lies lower.", "The remaining notes are on the crystal's structure and ground state.", "The crystal's relaxation began in space group P-31c with 18 atoms in the primitive cell, and didn't keep that symmetry."]}, "run_times": {"this_property": ["r²SCAN+U single point, 15 runs (spin-polarised): from 10 s (18 atoms, 48 k-points) to 30 s (36 atoms, 36 k-points) on 16 vCPUs, summing to 4.2 min.", "r²SCAN+U single point (18 atoms, 48 k-points, spin-polarised): 22 s on 4 vCPUs (AMD EPYC).", "UppASD, classical Heisenberg Monte Carlo temperature scan with the model's ground state and spin waves (2 spins and 14 couplings per cell, supercells of some thousands of spins): 20 s on 16 vCPUs (AMD EPYC).", "Together these used 74 vCPU-minutes."]}}